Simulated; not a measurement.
{"formula": "KVO2(SeO4)·3H2O", "space_group": "P2_1", "property": "electric field gradients and quadrupole couplings", "method": {"name": "r²SCAN", "program": "dft", "known_error": "In our tests on 74 crystals, 83 quadrupole couplings of various elements lay typically 10% from the measured ones, and within 25% four times in five, though small ones can be far off."}, "notes": ["The gradients are for atoms at rest. Vzz is the tensor's principal value of largest size. A coupling is the size of eQVzz/h, for the isotope's tabulated quadrupole moment Q (Stone, IAEA, INDC(NDS)-0833, 2021). A site's number counts its element's sites in the structure's order.", "Our tests had no ²H. Where water or a CH₃, NH₃ or NH₄ group turns, a measured coupling is an average, and can be far smaller.", "The remaining notes are on the crystal's structure and ground state.", "In a chromate or an alkali metal's vanadate, the gap in r²SCAN can be too wide, as four were by 15 to 23% in our tests."], "caution": "Some of these results are doubtful; see the notes after them.", "values": {"sites": {"K": {"Vzz_1e21_V_per_m2": -1.4, "asymmetry": 0.77, "isotope": "39K", "quadrupole_coupling_size_MHz": 2.04, "highest_NQR_line_MHz": 1.12}, "V": {"Vzz_1e21_V_per_m2": -7.1, "asymmetry": 0.85, "Vzz_axis": "at 42° to its shortest bond (to O)", "isotope": "51V", "quadrupole_coupling_size_MHz": 8.93, "highest_NQR_line_MHz": 1.77}, "H1": {"Vzz_1e21_V_per_m2": 3.37, "asymmetry": 0.11, "isotope": "2H", "quadrupole_coupling_size_MHz": 0.233, "highest_NQR_line_MHz": 0.182}, "H2": {"Vzz_1e21_V_per_m2": 2.84, "asymmetry": 0.13, "isotope": "2H", "quadrupole_coupling_size_MHz": 0.196, "highest_NQR_line_MHz": 0.153}, "H3": {"Vzz_1e21_V_per_m2": 3.52, "asymmetry": 0.12, "isotope": "2H", "quadrupole_coupling_size_MHz": 0.243, "highest_NQR_line_MHz": 0.189}, "H4": {"Vzz_1e21_V_per_m2": 3.67, "asymmetry": 0.11, "isotope": "2H", "quadrupole_coupling_size_MHz": 0.254, "highest_NQR_line_MHz": 0.197}, "H5": {"Vzz_1e21_V_per_m2": 4.0, "asymmetry": 0.11, "isotope": "2H", "quadrupole_coupling_size_MHz": 0.276, "highest_NQR_line_MHz": 0.215}, "H6": {"Vzz_1e21_V_per_m2": 3.65, "asymmetry": 0.12, "isotope": "2H", "quadrupole_coupling_size_MHz": 0.252, "highest_NQR_line_MHz": 0.197}, "Se": {"Vzz_1e21_V_per_m2": -6.63, "asymmetry": 0.28}, "O1": {"Vzz_1e21_V_per_m2": 6.37, "asymmetry": 0.4, "isotope": "17O", "quadrupole_coupling_size_MHz": 3.94, "highest_NQR_line_MHz": 1.15}, "O2": {"Vzz_1e21_V_per_m2": -12.5, "asymmetry": 0.71, "isotope": "17O", "quadrupole_coupling_size_MHz": 7.76, "highest_NQR_line_MHz": 2.15}, "O3": {"Vzz_1e21_V_per_m2": 16.4, "asymmetry": 0.31, "isotope": "17O", "quadrupole_coupling_size_MHz": 10.1, "highest_NQR_line_MHz": 2.99}, "O4": {"Vzz_1e21_V_per_m2": 4.67, "asymmetry": 0.89, "isotope": "17O", "quadrupole_coupling_size_MHz": 2.89, "highest_NQR_line_MHz": 0.778}, "O5": {"Vzz_1e21_V_per_m2": -13.1, "asymmetry": 0.76, "isotope": "17O", "quadrupole_coupling_size_MHz": 8.12, "highest_NQR_line_MHz": 2.23}, "O6": {"Vzz_1e21_V_per_m2": -14.3, "asymmetry": 0.77, "isotope": "17O", "quadrupole_coupling_size_MHz": 8.86, "highest_NQR_line_MHz": 2.44}, "O7": {"Vzz_1e21_V_per_m2": 16.7, "asymmetry": 0.39, "isotope": "17O", "quadrupole_coupling_size_MHz": 10.3, "highest_NQR_line_MHz": 3.01}, "O8": {"Vzz_1e21_V_per_m2": 17.5, "asymmetry": 0.07, "isotope": "17O", "quadrupole_coupling_size_MHz": 10.8, "highest_NQR_line_MHz": 3.24}, "O9": {"Vzz_1e21_V_per_m2": 17.8, "asymmetry": 0.13, "isotope": "17O", "quadrupole_coupling_size_MHz": 11.0, "highest_NQR_line_MHz": 3.29}}}, "structure": {"cell": {"a": 6.36, "b": 9.784, "c": 6.654, "beta": 107.19}, "sites": [["K", "2a", 0.185, 0.0035, 0.1781], ["V", "2a", 0.1196, 0.3487, 0.3868], ["H", "2a", 0.0355, 0.1164, 0.6537], ["H", "2a", 0.1809, 0.6194, 0.2698], ["H", "2a", 0.2673, 0.5573, 0.6938], ["H", "2a", 0.3098, 0.4246, 0.8178], ["H", "2a", 0.3914, 0.6843, 0.0844], ["H", "2a", 0.4785, 0.206, 0.6853], ["Se", "2a", 0.42, 0.8535, 0.7329], ["O", "2a", 0.0451, 0.2967, 0.1462], ["O", "2a", 0.0574, 0.5613, 0.2831], ["O", "2a", 0.1687, 0.8765, 0.5642], ["O", "2a", 0.1893, 0.208, 0.5261], ["O", "2a", 0.2038, 0.4664, 0.6964], ["O", "2a", 0.374, 0.7159, 0.2167], ["O", "2a", 0.4255, 0.4084, 0.415], ["O", "2a", 0.4595, 0.692, 0.7906], ["O", "2a", 0.4589, 0.9501, 0.938]], "relaxed_in": "r²SCAN", "starting_structure": "a calculated one from the Materials Project"}, "ground_state": {"method": "r²SCAN", "program": "dft", "energy_above_hull_meV_per_atom": 2, "magnetic_order": "none"}, "notes_on_the_results": {"notes": ["By Löwdin's projections, V's d orbitals hold 3.23 electrons, and dxy + dx²−y² − (dxz + dyz)/2 − dz² is −0.25, with z along the axis of Vzz. These counts move charge from anions to cations, so they compare only between sites with like neighbours, and to about 0.03 electron. A positive imbalance makes Vzz more positive, but uneven p orbitals, which aren't counted, often outweigh it.", "Where the asymmetry is near 1, Vzz's sign and axis say little."]}, "run_times": {"this_property": ["r²SCAN single point with electric field gradients (36 atoms, 96 k-points): 17 s on 16 vCPUs (AMD EPYC).", "r²SCAN single point (36 atoms, 96 k-points): 31 s on 16 vCPUs (AMD EPYC).", "Together these used 13 vCPU-minutes."]}}